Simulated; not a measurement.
{"series": "HF splitting across the bonds of hydrogenated amorphous silicon nitride (SiN:H) with 20% H", "what_changes": "the bond", "about": "These values are gathered from the members' own records, and the series may have further members that aren't given here. A pair of members is compared in the methods that have both. The methods disagree on it if two put it in opposite orders, each by more than any stated margin, and it's otherwise too close to tell if one is within that margin. Signs are counted likewise. A percentage is null where the mean size is within the margin. Agreement between methods doesn't show that they're right.", "quantities": [{"quantity": "the lowest energy of reaction, in eV", "methods_and_checks": ["Plane-wave PAW DFT in VASP 6.6.1, at Γ, in periodic amorphous cells with no surface, which a learned potential quenched or annealed and DFT relaxed. The learned potential PET-MAD searched the bonds, and r²SCAN+rVV10 repeated a few. The other methods are single points at its structures. A molecule H–Y splits across a bond M–X, to give M–Y and X–H. It reacts, with no second one to help it, and energies have no zero-point term. A top is a path's highest saddle, and its barrier counts from the lowest minimum found before it, inside the film. A lowest value is among the few bonds that DFT repeated, and a typical one is a mean over about three near the potential's median. Energies over the free gas include the strain of making room in a cell of fixed volume, which a surface would spare, and which can outweigh the bonds' own energies in a dense film or for a large molecule. At a metal, Y usually ends among several cations, of which M is only one and needn't be the nearest, so a film's different bonds can give much the same products. In a silicate X may have no second Si, so that the reaction there cuts no bridge between two Si. These reactions missed our thin check against measurements: the lowest energies of reaction were about 1.1 eV (530%) too low, the measured ones lay between our lowest and typical ones, and one of three orders was wrong. In small molecules all four functionals put such tops about 0.2 eV (15%) under CCSD(T)'s, so their agreement doesn't bound the error. A typical value is also unsure by about 0.2 eV (11 to 27%), from the choice of bonds. In films with a metal, a harder search moved values by up to 0.4 eV (about half their size), and a large molecule's typical ones by far more."], "members": [{"member": "Si–H", "r²SCAN+rVV10": -1.69, "r²SCAN": -1.64, "rev-vdW-DF2": -1.56, "PBE0-D3(BJ)": -1.48}, {"member": "Si–N", "r²SCAN+rVV10": -1.94, "r²SCAN": -1.78, "rev-vdW-DF2": -1.42, "PBE0-D3(BJ)": -1.92}], "agreement": {"margin": 0.1, "all methods": {"on_each_member's_sign": {"agree": 2, "disagree": 0}, "on_each_pair's_order": {"agree": 0, "disagree": 1}}, "r²SCAN against r²SCAN+rVV10": {"on_each_member's_sign": {"agree": 2, "disagree": 0}, "on_each_pair's_order": {"agree": 1, "disagree": 0}, "mean_difference": 0.105, "mean_absolute_difference_as_percent_of_the_mean_size": 5.8, "mean_absolute_difference_in_changes_between_members_as_percent_of_their_mean_size": 44.0}, "rev-vdW-DF2 against r²SCAN+rVV10": {"on_each_member's_sign": {"agree": 2, "disagree": 0}, "on_each_pair's_order": {"agree": 0, "disagree": 1}, "mean_difference": 0.325, "mean_absolute_difference_as_percent_of_the_mean_size": 17.9, "mean_absolute_difference_in_changes_between_members_as_percent_of_their_mean_size": 156.0}, "PBE0-D3(BJ) against r²SCAN+rVV10": {"on_each_member's_sign": {"agree": 2, "disagree": 0}, "on_each_pair's_order": {"agree": 1, "disagree": 0}, "mean_difference": 0.115, "mean_absolute_difference_as_percent_of_the_mean_size": 6.3, "mean_absolute_difference_in_changes_between_members_as_percent_of_their_mean_size": 76.0}}}, {"quantity": "a typical top over the free gas, in eV", "methods_and_checks": ["Plane-wave PAW DFT in VASP 6.6.1, at Γ, in periodic amorphous cells with no surface, which a learned potential quenched or annealed and DFT relaxed. The learned potential PET-MAD searched the bonds, and r²SCAN+rVV10 repeated a few. The other methods are single points at its structures. A molecule H–Y splits across a bond M–X, to give M–Y and X–H. It reacts, with no second one to help it, and energies have no zero-point term. A top is a path's highest saddle, and its barrier counts from the lowest minimum found before it, inside the film. A lowest value is among the few bonds that DFT repeated, and a typical one is a mean over about three near the potential's median. Energies over the free gas include the strain of making room in a cell of fixed volume, which a surface would spare, and which can outweigh the bonds' own energies in a dense film or for a large molecule. At a metal, Y usually ends among several cations, of which M is only one and needn't be the nearest, so a film's different bonds can give much the same products. In a silicate X may have no second Si, so that the reaction there cuts no bridge between two Si. These reactions missed our thin check against measurements: the lowest energies of reaction were about 1.1 eV (530%) too low, the measured ones lay between our lowest and typical ones, and one of three orders was wrong. In small molecules all four functionals put such tops about 0.2 eV (15%) under CCSD(T)'s, so their agreement doesn't bound the error. A typical value is also unsure by about 0.2 eV (11 to 27%), from the choice of bonds. In films with a metal, a harder search moved values by up to 0.4 eV (about half their size), and a large molecule's typical ones by far more."], "members": [{"member": "Si–H", "note": "It's over 3 bonds.", "r²SCAN+rVV10": 1.25, "r²SCAN": 1.41, "rev-vdW-DF2": 1.24, "PBE0-D3(BJ)": 1.45}, {"member": "Si–N", "note": "It's over 3 bonds. The potential found a path of this reaction's own at only 10 of 24 random bonds. M and X stay bonded at 3 of them. A doubt at one of them: The path's own end is only 0.20 eV under its top, so the way on to the products' lowest form may pass higher. A doubt at one of them: The path's stretches weren't all joined by saddles' own descents, so it may have a further hump.", "r²SCAN+rVV10": 0.71, "r²SCAN": 0.9, "rev-vdW-DF2": 0.81, "PBE0-D3(BJ)": 0.85}], "agreement": {"margin": 0.1, "all methods": {"on_each_member's_sign": {"agree": 2, "disagree": 0}, "on_each_pair's_order": {"agree": 1, "disagree": 0}}, "r²SCAN against r²SCAN+rVV10": {"on_each_member's_sign": {"agree": 2, "disagree": 0}, "on_each_pair's_order": {"agree": 1, "disagree": 0}, "mean_difference": 0.175, "mean_absolute_difference_as_percent_of_the_mean_size": 17.9, "mean_absolute_difference_in_changes_between_members_as_percent_of_their_mean_size": 5.6}, "rev-vdW-DF2 against r²SCAN+rVV10": {"on_each_member's_sign": {"agree": 2, "disagree": 0}, "on_each_pair's_order": {"agree": 1, "disagree": 0}, "mean_difference": 0.045, "mean_absolute_difference_as_percent_of_the_mean_size": 5.6, "mean_absolute_difference_in_changes_between_members_as_percent_of_their_mean_size": 20.4}, "PBE0-D3(BJ) against r²SCAN+rVV10": {"on_each_member's_sign": {"agree": 2, "disagree": 0}, "on_each_pair's_order": {"agree": 1, "disagree": 0}, "mean_difference": 0.17, "mean_absolute_difference_as_percent_of_the_mean_size": 17.3, "mean_absolute_difference_in_changes_between_members_as_percent_of_their_mean_size": 11.1}}}, {"quantity": "a typical barrier, in eV", "methods_and_checks": ["Plane-wave PAW DFT in VASP 6.6.1, at Γ, in periodic amorphous cells with no surface, which a learned potential quenched or annealed and DFT relaxed. The learned potential PET-MAD searched the bonds, and r²SCAN+rVV10 repeated a few. The other methods are single points at its structures. A molecule H–Y splits across a bond M–X, to give M–Y and X–H. It reacts, with no second one to help it, and energies have no zero-point term. A top is a path's highest saddle, and its barrier counts from the lowest minimum found before it, inside the film. A lowest value is among the few bonds that DFT repeated, and a typical one is a mean over about three near the potential's median. Energies over the free gas include the strain of making room in a cell of fixed volume, which a surface would spare, and which can outweigh the bonds' own energies in a dense film or for a large molecule. At a metal, Y usually ends among several cations, of which M is only one and needn't be the nearest, so a film's different bonds can give much the same products. In a silicate X may have no second Si, so that the reaction there cuts no bridge between two Si. These reactions missed our thin check against measurements: the lowest energies of reaction were about 1.1 eV (530%) too low, the measured ones lay between our lowest and typical ones, and one of three orders was wrong. In small molecules all four functionals put such tops about 0.2 eV (15%) under CCSD(T)'s, so their agreement doesn't bound the error. A typical value is also unsure by about 0.2 eV (11 to 27%), from the choice of bonds. In films with a metal, a harder search moved values by up to 0.4 eV (about half their size), and a large molecule's typical ones by far more."], "members": [{"member": "Si–H", "note": "It's over 3 bonds.", "r²SCAN+rVV10": 1.81, "r²SCAN": 1.81, "rev-vdW-DF2": 1.68, "PBE0-D3(BJ)": 1.91}, {"member": "Si–N", "note": "It's over 3 bonds. The potential found a path of this reaction's own at only 10 of 24 random bonds. M and X stay bonded at 3 of them. A doubt at one of them: The path's own end is only 0.20 eV under its top, so the way on to the products' lowest form may pass higher. A doubt at one of them: The path's stretches weren't all joined by saddles' own descents, so it may have a further hump.", "r²SCAN+rVV10": 1.1, "r²SCAN": 1.11, "rev-vdW-DF2": 1.07, "PBE0-D3(BJ)": 1.13}], "agreement": {"margin": 0.1, "all methods": {"on_each_member's_sign": {"agree": 2, "disagree": 0}, "on_each_pair's_order": {"agree": 1, "disagree": 0}}, "r²SCAN against r²SCAN+rVV10": {"on_each_member's_sign": {"agree": 2, "disagree": 0}, "on_each_pair's_order": {"agree": 1, "disagree": 0}, "mean_difference": 0.005, "mean_absolute_difference_as_percent_of_the_mean_size": 0.3, "mean_absolute_difference_in_changes_between_members_as_percent_of_their_mean_size": 1.4}, "rev-vdW-DF2 against r²SCAN+rVV10": {"on_each_member's_sign": {"agree": 2, "disagree": 0}, "on_each_pair's_order": {"agree": 1, "disagree": 0}, "mean_difference": -0.08, "mean_absolute_difference_as_percent_of_the_mean_size": 5.5, "mean_absolute_difference_in_changes_between_members_as_percent_of_their_mean_size": 14.1}, "PBE0-D3(BJ) against r²SCAN+rVV10": {"on_each_member's_sign": {"agree": 2, "disagree": 0}, "on_each_pair's_order": {"agree": 1, "disagree": 0}, "mean_difference": 0.065, "mean_absolute_difference_as_percent_of_the_mean_size": 4.5, "mean_absolute_difference_in_changes_between_members_as_percent_of_their_mean_size": 9.9}}}, {"quantity": "a typical energy of reaction, in eV", "methods_and_checks": ["Plane-wave PAW DFT in VASP 6.6.1, at Γ, in periodic amorphous cells with no surface, which a learned potential quenched or annealed and DFT relaxed. The learned potential PET-MAD searched the bonds, and r²SCAN+rVV10 repeated a few. The other methods are single points at its structures. A molecule H–Y splits across a bond M–X, to give M–Y and X–H. It reacts, with no second one to help it, and energies have no zero-point term. A top is a path's highest saddle, and its barrier counts from the lowest minimum found before it, inside the film. A lowest value is among the few bonds that DFT repeated, and a typical one is a mean over about three near the potential's median. Energies over the free gas include the strain of making room in a cell of fixed volume, which a surface would spare, and which can outweigh the bonds' own energies in a dense film or for a large molecule. At a metal, Y usually ends among several cations, of which M is only one and needn't be the nearest, so a film's different bonds can give much the same products. In a silicate X may have no second Si, so that the reaction there cuts no bridge between two Si. These reactions missed our thin check against measurements: the lowest energies of reaction were about 1.1 eV (530%) too low, the measured ones lay between our lowest and typical ones, and one of three orders was wrong. In small molecules all four functionals put such tops about 0.2 eV (15%) under CCSD(T)'s, so their agreement doesn't bound the error. A typical value is also unsure by about 0.2 eV (11 to 27%), from the choice of bonds. In films with a metal, a harder search moved values by up to 0.4 eV (about half their size), and a large molecule's typical ones by far more."], "members": [{"member": "Si–H", "note": "It's over 3 bonds.", "r²SCAN+rVV10": -1.5, "r²SCAN": -1.45, "rev-vdW-DF2": -1.35, "PBE0-D3(BJ)": -1.27}, {"member": "Si–N", "note": "It's over 3 bonds. The potential found a path of this reaction's own at only 10 of 24 random bonds. M and X stay bonded at 3 of them.", "r²SCAN+rVV10": 0.33, "r²SCAN": 0.51, "rev-vdW-DF2": 0.48, "PBE0-D3(BJ)": 0.44}], "agreement": {"margin": 0.1, "all methods": {"on_each_member's_sign": {"agree": 2, "disagree": 0}, "on_each_pair's_order": {"agree": 1, "disagree": 0}}, "r²SCAN against r²SCAN+rVV10": {"on_each_member's_sign": {"agree": 2, "disagree": 0}, "on_each_pair's_order": {"agree": 1, "disagree": 0}, "mean_difference": 0.115, "mean_absolute_difference_as_percent_of_the_mean_size": 12.6, "mean_absolute_difference_in_changes_between_members_as_percent_of_their_mean_size": 7.1}, "rev-vdW-DF2 against r²SCAN+rVV10": {"on_each_member's_sign": {"agree": 2, "disagree": 0}, "on_each_pair's_order": {"agree": 1, "disagree": 0}, "mean_difference": 0.15, "mean_absolute_difference_as_percent_of_the_mean_size": 16.4, "mean_absolute_difference_in_changes_between_members_as_percent_of_their_mean_size": 0.0}, "PBE0-D3(BJ) against r²SCAN+rVV10": {"on_each_member's_sign": {"agree": 2, "disagree": 0}, "on_each_pair's_order": {"agree": 1, "disagree": 0}, "mean_difference": 0.17, "mean_absolute_difference_as_percent_of_the_mean_size": 18.6, "mean_absolute_difference_in_changes_between_members_as_percent_of_their_mean_size": 6.6}}}]}